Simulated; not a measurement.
{"formula": "Be4B6O12Se", "space_group": "I-43m", "property": "relaxed structure and formation energy", "method": {"name": "r²SCAN", "program": "dft", "known_error": "On oxides and halides in our tests, it missed measured formation enthalpies by 0.07 eV per atom and volumes by 1% on average. Its competing phases and elements may have used any of our builds. Put on one zero, their energies agreed within 0.13 meV per atom in nine of ten, but about one magnetic run in fifty ended in another state."}, "notes": ["A learned potential took the relaxation's first steps, and DFT finished it. No distortion of lower symmetry was looked for, except any that an order of spins or orbitals brings, so the crystal may be unstable against one.", "The hull is built from a list of measured and predicted phases of these elements, in the same method. Most of those were relaxed by a learned potential and then loosely by DFT, which in a few left the potential's cell as it was.", "Our list of phases has no other structure of this formula, so none was compared.", "The gap in r²SCAN is typically 20 to 30% too narrow, by our tests."], "structure": {"cell": {"a": 7.209}, "sites": [["Be", "8c", 0.1812, 0.1812, 0.1812], ["B", "12d", 0.25, 0.5, 0], ["O", "24g", 0.1381, 0.1381, 0.4001], ["Se", "2a", 0, 0, 0]], "relaxed_in": "r²SCAN", "before_relaxation": {"source": "a guess, made by putting other elements into another crystal's structure, and relaxing or resizing it with learned potentials", "space_group": "I-43m", "cell": {"a": 7.208}, "sites": [["Be", "8c", 0.1812, 0.1812, 0.1812], ["B", "12d", 0.25, 0.5, 0], ["O", "24g", 0.1382, 0.1382, 0.4004], ["Se", "2a", 0, 0, 0]]}}, "values": {"formation_energy_eV_per_atom": -2.6, "energy_above_hull_meV_per_atom": 0, "cohesive_energy_eV_per_atom": 6.47, "band_gap_eV": 7.72, "gap_is_direct": true, "least_direct_gap_eV": 7.72, "density_g_per_cm3": 3.3, "volume_Å3_per_atom": 8.14, "magnetic_order": "none", "dimensions_of_bonding": 3, "is_polar": false, "nearest_neighbours_Å": {"B–O": 1.47, "Be–O": 1.64, "Be–Se": 2.26}, "neighbours": {"Be": "3 O at 1.64 Å and 1 Se at 2.26 Å [BeO₃Se tetrahedron]", "B": "4 O at 1.47 Å", "O": "2 B at 1.47 Å (120° apart) and 1 Be at 1.64 Å", "Se": "4 Be at 2.26 Å"}, "shortest_distances_of_other_pairs_Å": {"Be–Be": 3.69}, "lowest_mixture_of_other_formulas": [{"formula": "BeB2O4", "space_group": "R-3", "share_of_atoms": 0.812, "formation_energy_eV_per_atom": -2.705, "structure_is_from": "our own calculations"}, {"formula": "BeO", "space_group": "P6_3mc", "share_of_atoms": 0.116, "formation_energy_eV_per_atom": -2.978, "structure_is_from": "the Materials Project"}, {"formula": "BSe2", "space_group": "P2_1/c", "share_of_atoms": 0.043, "formation_energy_eV_per_atom": -0.194, "structure_is_from": "the Materials Project"}, {"formula": "BSe", "space_group": "C2/m", "share_of_atoms": 0.029, "formation_energy_eV_per_atom": -0.238, "structure_is_from": "our own calculations"}], "energy_above_that_mixture_meV_per_atom": -44}, "notes_on_the_results": {"notes": ["Through its 3 O and 1 Se, Be shares corners with 3 Be (Be–Se–Be 109°) and 6 B. Through its 4 O, B shares corners with 4 Be and 4 B (B–O–B 120°).", "The formation energy is relative to hcp Be, α-rhombohedral B, O₂ molecules and trigonal Se.", "The relaxed crystal is itself among the listed phases, one built by analogy with a form of Zn₄B₆O₁₂Se.", "No moments survive from a start with parallel spins.", "The band gap is direct, at Γ. The valence bands are as high at a point near k = (0.29, 0.29, 0), to within 0.01 eV. Here k is in the reciprocal axes of the conventional cell."]}, "run_times": {"relaxation_and_ground_state": ["The learned potential PET-MAD, first guess at the structure, which DFT may not use (23 atoms): 12 s on 4 vCPUs (Intel Xeon).", "r²SCAN single point, 2 runs (23 atoms): 11 s (6×6×6 k-mesh) and 12 s (4×4×4 k-mesh, spin-polarised) on 4 vCPUs (AMD EPYC).", "r²SCAN relaxation (23 atoms, 4×4×4 k-mesh, 4 steps): 12 s on 4 vCPUs (AMD EPYC).", "r²SCAN single point with band energies, 2 runs (23 atoms, 4×4×4 k-mesh): 10 s (bands at 11 k-points) and 15 s (bands at 33 k-points) on 4 vCPUs (AMD EPYC).", "Together these used 4.8 vCPU-minutes."]}}